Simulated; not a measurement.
{"formula": "Mg3Pt4Al7", "space_group": "C2/m", "property": "Bader charges", "method": {"name": "r²SCAN, with Bader's analysis of the density", "program": "our DFT code", "known_error": "In our tests on over 100 crystals, our DFT code's and VASP's mean charges of an element differed by 0.01 e in the median, and by about 0.3 e at most, in perchlorates, where our DFT code's match a calculation with all the electrons."}, "notes": ["Sites are numbered by element in the order of the structure's list, and are given only where an element's atoms differ by 0.05 e or more.", "A Bader charge is not an oxidation state: in a salt it's usually smaller, and in an alloy it also counts how the atoms share the space.", "Our own script averages the atoms' charges, and gives any maximum of the density on a bond between two like atoms of a non-metal or metalloid to those atoms.", "Electrons between the atoms, as in an electride, count as an atom's unless the density has a maximum there.", "The values leave out spin–orbit coupling."], "structure": {"cell": {"a": 14.537, "b": 4.109, "c": 9.291, "beta": 121.21}, "sites": [["Mg", "2a", 0, 0, 0], ["Mg", "4i", 0.3124, 0, 0.3054], ["Pt", "4i", 0.1114, 0, 0.8209], ["Pt", "4i", 0.3275, 0, 0.7227], ["Al", "2c", 0, 0, 0.5], ["Al", "4i", 0.1626, 0, 0.4218], ["Al", "4i", 0.3165, 0, 0.9825], ["Al", "4i", 0.4921, 0, 0.7077]], "relaxed_in": "r²SCAN", "starting_structure": "a calculated one from the Alexandria database"}, "values": {"mean_charges_e": {"Mg": 1.62, "Pt": -3.87, "Al": 1.52}, "charges_of_unlike_sites_e": {"Pt1": -4.05, "Pt2": -3.7, "Al1": 0.71, "Al2": 1.5, "Al3": 1.88, "Al4": 1.58}, "mean_basin_volumes_Å3": {"Mg": 6.3, "Pt": 38.1, "Al": 9.4}}, "ground_state": {"method": "r²SCAN", "program": "our DFT code", "energy_above_hull_meV_per_atom": 103, "magnetic_order": "none"}, "run_times": {"this_property": ["Our DFT code, r²SCAN single point with Bader charges (14 atoms, 400 k-points): 21 s on 16 vCPUs (AMD EPYC)."]}}